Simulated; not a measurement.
{"formula": "MoOF3", "space_group": "Cm", "property": "phonon spectrum", "method": {"name": "harmonic phonons by finite displacements in r²SCAN+U+rVV10", "program": "The DFT code for the forces and phonopy 4.13 for the dynamical matrices, with our own scripts for the force constants, their interpolation and the sums", "known_error": "In our tests of r²SCAN on magnetic insulators, mostly with a U, the highest optical frequency at Γ, without any longitudinal shift, was typically 1% from the measured one and at worst 35% (17 crystals), and the entropy, which lacks the spins' part, up to 22% too low (4). Those tests had phonopy's usual interpolation, and not this one, which hasn't been tested against measurement. It's least sure for the softest sound waves, which it can make too stiff or too soft, and so for the displacements, above all in layers, chains or molecules."}, "notes": ["The force constants are from frozen waves at 8 distinct wavevectors, on a superlattice that is at least 9 Å across. One further wave was calculated apart, and the interpolation doesn't use it.", "Its magnetic state has less symmetry than its space group, as has any distortion that comes with it, which can split modes, and where it makes two kinds of one named point, the softer is listed.", "The LO–TO splitting is from Born charges and ε∞ found by perturbation theory with PBEsol+U, on the crystal as relaxed in PBEsol+U, with a U of 4.38 eV on Mo, so the longitudinal modes and the highest frequency are less sure than the rest.", "The optical frequencies at Γ are without the shift of the longitudinal modes.", "The sums over the modes are given whether or not the crystal survives to each temperature, and leave out anharmonicity, thermal expansion and the spins' part.", "An instability between the calculated wavevectors could be missed, as could a weak one to a uniform strain.", "The Debye temperature is that of a Debye spectrum with the same mean frequency, and can lie far from the usual one, which rests on the sound waves.", "Wavevectors q are in the reciprocal axes of the conventional cell. After ≡ comes the shortest equivalent one.", "The remaining notes are on the crystal's structure and ground state.", "r²SCAN+U+rVV10 can choose the wrong magnetic order, or give one to a crystal that really has none.", "With a U, an order of the d orbitals can distort a crystal far more than it really does."], "caution": "Some of these results are doubtful; see the notes after them.", "values": {"has_imaginary_modes": false, "highest_frequency_cm-1": 962, "optical_frequencies_at_gamma_cm-1": [79, 91, 93, 124, 138, 181, 201, 211, 222, 236, 241, 259, 287, 304, 309, 325, 337, 380, 402, 473, 499, 616, 622, 654, 676, 852, 891], "highest_longitudinal_frequency_at_gamma_cm-1": 962, "frequencies_at_zone_boundary_cm-1": {"q = (1, 0, 0) ≡ (0, 1, 0)": [51, 74, 75, 85, 100, 122, 136, 141, 152, 178, 197, 214, 236, 252, 257, 286, 294, 315, 336, 343, 372, 396, 475, 503, 621, 654, 680, 732, 851, 893], "q = (0, 0, 1/2)": [68, 71, 105, 137, 151, 157, 167, 172, 177, 177, 189, 198, 218, 236, 258, 278, 282, 297, 333, 337, 377, 402, 507, 548, 623, 624, 651, 673, 873, 948], "q = (1/2, 1/2, 0)": [69, 84, 114, 130, 138, 159, 166, 174, 180, 185, 190, 200, 214, 226, 266, 274, 285, 298, 310, 333, 376, 406, 493, 558, 615, 661, 677, 715, 851, 901], "q = (1, 0, 1/2) ≡ (0, 1, 1/2)": [80, 83, 122, 134, 140, 145, 156, 170, 178, 182, 190, 208, 217, 227, 257, 271, 287, 291, 334, 339, 371, 393, 507, 528, 613, 659, 668, 714, 870, 921], "q = (1/2, 1/2, 1/2)": [88, 96, 97, 101, 115, 118, 136, 172, 188, 199, 205, 209, 214, 233, 240, 275, 291, 308, 336, 362, 372, 403, 477, 496, 615, 646, 652, 698, 868, 922]}, "dispersion_cm-1": {"(ζ, 0, 0)": {"ζ = 0": [0, 0, 0, 85, 93, 110, 124, 138, 184, 205, 211, 225, 241, 251, 259, 287, 304, 309, 325, 338, 380, 411, 474, 578, 622, 638, 676, 691, 852, 904], "ζ = 1/2*": [65, 96, 116, 129, 138, 162, 165, 170, 173, 188, 190, 202, 214, 229, 267, 271, 292, 294, 310, 332, 377, 405, 490, 562, 627, 642, 690, 701, 850, 901], "ζ = 1": [51, 74, 75, 85, 100, 122, 136, 141, 152, 178, 197, 214, 236, 252, 257, 286, 294, 315, 336, 343, 372, 396, 475, 503, 621, 654, 680, 732, 851, 893]}, "(0, ζ, 0)": {"ζ = 0": [0, 0, 0, 79, 91, 93, 125, 138, 181, 201, 211, 222, 236, 241, 260, 287, 309, 309, 325, 337, 387, 402, 473, 499, 616, 654, 658, 758, 852, 891], "ζ = 1/2*": [39, 48, 61, 85, 91, 109, 130, 134, 171, 195, 209, 219, 222, 248, 258, 290, 298, 314, 329, 342, 378, 399, 476, 504, 619, 656, 669, 745, 852, 892], "ζ = 1": [51, 74, 75, 85, 100, 122, 136, 141, 152, 178, 197, 214, 236, 252, 257, 286, 294, 315, 336, 343, 372, 396, 475, 503, 621, 654, 680, 732, 851, 893]}, "(0, 0, ζ)": {"ζ = 0": [0, 0, 0, 86, 93, 117, 124, 138, 184, 204, 211, 222, 236, 241, 259, 302, 304, 310, 325, 341, 380, 402, 498, 545, 616, 622, 654, 676, 871, 947], "ζ = 1/4*": [37, 77, 89, 92, 121, 126, 136, 150, 183, 200, 207, 218, 218, 231, 274, 285, 300, 300, 329, 337, 379, 403, 503, 546, 620, 623, 653, 675, 872, 947], "ζ = 1/2": [68, 71, 105, 137, 151, 157, 167, 172, 177, 177, 189, 198, 218, 236, 258, 278, 282, 297, 333, 337, 377, 402, 507, 548, 623, 624, 651, 673, 873, 948]}}, "density_of_states": {"bin_width_cm-1": 50, "percent_of_modes": [1, 9, 13, 13, 12, 10, 9, 5, 2, 3, 3, 0, 5, 6, 2, 0, 0, 4, 3, 0]}, "mean_frequency_cm-1": 339, "mean_frequency_by_element_cm-1": {"Mo": 277, "O": 475, "F": 314}, "debye_temperature_of_the_mean_frequency_K": 650, "widest_gap_cm-1": 92, "branch_groups": [{"branches": 20, "range_cm-1": [0, 363], "kinetic_energy_percent": {"F": 63, "Mo": 24, "O": 13}}, {"branches": 2, "range_cm-1": [370, 411], "kinetic_energy_percent": {"O": 77, "F": 12, "Mo": 11}}, {"branches": 2, "range_cm-1": [473, 581], "kinetic_energy_percent": {"F": 91}}, {"branches": 4, "range_cm-1": [612, 758], "kinetic_energy_percent": {"F": 83, "Mo": 16}}, {"branches": 1, "range_cm-1": [850, 875], "kinetic_energy_percent": {"O": 86, "Mo": 12}}, {"branches": 1, "range_cm-1": [891, 962], "kinetic_energy_percent": {"O": 87}}], "zero_point_energy_meV_per_atom": 63.0, "vibrational_free_energy_meV_per_atom": {"50 K": 63, "100 K": 61, "200 K": 50, "298 K": 31, "600 K": -63, "1000 K": -243}, "vibrational_entropy_J_per_K_mol_atoms": {"50 K": 1.5, "100 K": 5.9, "200 K": 14.8, "298 K": 21.9, "600 K": 37.0, "1000 K": 49.1}, "isochoric_heat_capacity_J_per_K_mol_atoms": {"50 K": 3.6, "100 K": 9.4, "200 K": 16.1, "298 K": 19.5, "600 K": 23.2, "1000 K": 24.2}, "isochoric_specific_heat_at_298_K_J_per_g_K": 0.577, "mean_on_site_force_constant_N_per_m": {"Mo": 689, "O": 286, "F": 156}, "rms_displacement_along_one_axis_at_298_K_Å": {"Mo": 0.072, "O": 0.094, "F": 0.117}, "rms_displacement_along_one_axis_at_0_K_Å": {"Mo": 0.033, "O": 0.058, "F": 0.066}, "rms_displacement_by_axis_at_298_K_Å": {"Mo": {"a": 0.061, "b": 0.089, "c": 0.062}, "O": {"a": 0.086, "b": 0.113, "c": 0.081}, "F": {"a": 0.116, "b": 0.113, "c": 0.12}}}, "structure": {"cell": {"a": 5.554, "b": 8.031, "c": 5.56, "beta": 90.1}, "sites": [["Mo", "2a", 0, 0, 0], ["Mo", "2a", 0.4527, 0, 0.501], ["O", "2a", 0.1994, 0, 0.2407], ["O", "2a", 0.2005, 0, 0.7599], ["F", "2a", 0.7046, 0, 0.2515], ["F", "2a", 0.7093, 0, 0.7652], ["F", "4b", 0.4223, 0.2769, 0.0099], ["F", "4b", 0.4543, 0.2342, 0.5099]], "relaxed_in": "r²SCAN+U+rVV10 (U = 2.7 eV on Mo)", "starting_structure": "a calculated one from the Alexandria database"}, "ground_state": {"method": "r²SCAN+U+rVV10", "program": "dft", "energy_above_hull_meV_per_atom": 2, "magnetic_order": "antiferromagnetic"}, "notes_on_the_results": {"notes": ["For the interpolation, each force constant, apart from the dipoles' part, which is summed by Ewald's method, is shared among its pair's periodic images, with weights that fall as the seventh power of their distance, and the shares are then adjusted to meet Born and Huang's conditions of rotational invariance and zero stress. That leaves the modes at the superlattice's own wavevectors as they were calculated.", "Calculated apart, the lowest mode is 24 cm⁻¹ at q = (0, 1/4, 0), where the interpolation gives 24.", "The zone's boundary is listed only where a wave doubles the cell. The softest mode there has 73% of its kinetic energy on Mo and 19% on F.", "The displacements are rough, since they rest on long waves that slide layers, chains or molecules past one another.", "The forces are those of its calculated antiferromagnetic order at 0 K.", "Its d or f orbitals are ordered, and how its modes split depends on which of their states the search found.", "The dispersion's lines are in the reciprocal axes of the conventional cell, and run from Γ up to the wave that doubles the primitive cell. A point with * is interpolated, which is least sure for the lowest branches, and can make a real mode imaginary, or an imaginary one real. At ζ = 0 the longitudinal modes have their shift for that direction. On a superlattice under 10 Å across, a low mode with * can be off by half or more, as one was in our test of HfVGe. The moments make some equivalent directions unlike. Each line is only one of those, and its indices don't say which.", "The remaining notes are on the crystal's structure and ground state.", "The crystal's relaxation began in space group Cmcm with 10 atoms in the primitive cell, and didn't keep that symmetry.", "The gap in r²SCAN+U+rVV10 may be too narrow, but a U on Mo or W can also open a gap in a crystal that is really a metal."]}, "run_times": {"this_property": ["r²SCAN+U+rVV10 single point, 311 runs (spin-polarised): from 20 s (20 atoms, 128 k-points) to 8.1 min (160 atoms, 16 k-points) on 16 vCPUs, summing to 6.4 h.", "PBEsol+U single point, 4 runs (20 atoms, spin-polarised): from 14 s (24 k-points, light settings) to 24 s (40 k-points) on 4 vCPUs (AMD EPYC), summing to 76 s.", "PBEsol+U search for the lowest filling of the orbitals, 2 runs (20 atoms, 12 k-points, spin-polarised, light settings): 12 to 54 s each on 4 vCPUs (AMD EPYC).", "PBEsol+U relaxation, 3 runs (20 atoms, spin-polarised): from 14 s (40 k-points, 2 steps) to 38 s (40 k-points, 14 steps) on 16 vCPUs (AMD EPYC), summing to 85 s.", "PBEsol+U single point with band energies, 2 runs (20 atoms, 168 k-points, spin-polarised): 34 s (bands at 54 k-points) and 53 s (bands at 143 k-points) on 16 vCPUs (AMD EPYC).", "PBEsol+U DFPT permittivity and Born charges with their ground state (20 atoms, 60 k-points, 96-point k-mesh for the field's response in a reduced basis, spin-polarised): 4.1 min on 16 vCPUs (AMD EPYC).", "phonopy, phonon spectrum and thermal properties from given force constants (10 atoms): 5 s on 4 vCPUs (AMD EPYC).", "phonopy, phonon spectrum and thermal properties from given force constants (10 atoms): 33 s on 1 vCPU (Intel Xeon).", "phonopy, phonon density of states from given force constants (10 atoms): 14 s on 1 vCPU (Intel Xeon).", "phonopy, phonon dispersion from given force constants (10 atoms): 1 s on 1 vCPU (Intel Xeon).", "Together these used 105 vCPU-hours."]}}